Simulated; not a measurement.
{"formula": "Cu2CdGeTeSe3", "space_group": "Cm", "property": "point defect", "of": {"defect": "Sb on Ge's site"}, "method": {"name": "r²SCAN+rVV10 supercell at one k-point, searched from several starting structures in PBEsol, corrected for its size, and set against HSE06's band edges", "program": "VASP 6.6.1, with our DFT code for the band edges and the permittivity, and pydefect 0.10.1 for the correction"}, "notes": ["Charges from +1 to −1 were calculated, in a supercell of 48 atoms whose images lie 10.8 Å apart. There, at one mean-value k-point, away from Γ, VASP relaxed eleven defect structures with PBEsol, and then, with r²SCAN+rVV10, the best at each charge that the defect held. A relaxation stops, often at its first step in the second functional, once it is predicted to gain under 4 meV more in the first or 8 meV in the second, and that gain is counted. One that runs out of steps may have up to 50 meV left. The size correction (after Kumagai and Oba) uses a static permittivity of 12.7 to 13.5 by axis, from our DFT code's perturbation theory with r²SCAN. That functional gives this crystal a direct gap of only 0.16 eV, so the permittivity is a rough one, from a coarse k-mesh that avoids the points of high symmetry.", "Only the nearest neighbours are listed, so longer bonds may be left out.", "The remaining notes are on the crystal's structure and ground state.", "The ground state's two gaps alone don't show whether spin–orbit coupling has inverted the bands.", "r²SCAN+rVV10 puts Cu's and Ag's filled d levels too high, so such a compound's gap is typically 0.6 to 1.1 eV too narrow, and can close."], "caution": "Some of these results are doubtful; see the notes after them.", "structure": {"cell": {"a": 8.29, "b": 8.259, "c": 6.937, "beta": 125.91}, "sites": [["Cu", "4b", 0, 0.2365, 0], ["Cd", "2a", 0.4921, 0, 0.4749], ["Ge", "2a", 0.978, 0, 0.4824], ["Te", "2a", 0.3632, 0, 0.7678], ["Se", "2a", 0.8868, 0, 0.7536], ["Se", "4b", 0.3545, 0.2704, 0.2157]], "relaxed_in": "r²SCAN+rVV10", "starting_structure": "a calculated one from the Open Quantum Materials Database"}, "values": {"host_band_gap_eV": 0.8, "stable_charges": [1, 0], "transition_levels": [{"charges": "+1/0", "above_valence_band_eV": 0.58, "below_conduction_band_eV": 0.22}], "formation_energy_with_fermi_level_at_valence_band_top_eV": {"+1": 0.66, "0": 1.24, "-1": 2.16}, "formation_energy_with_fermi_level_in_mid_gap_eV": 1.06, "growth_for_these_energies": {"favours_the_defect": "most", "chemical_potentials_from_elements_at_0_K_eV": {"Sb": -0.12, "Ge": 0.0}, "in_equilibrium_with": ["the phases into which the crystal would decompose, in its place", "elemental Ge", "solid GeTe from Alexandria", "solid GeSbTe₃ (structure by analogy)"]}, "unpaired_electrons": {"+1": 0, "0": 1}, "capture_of_a_carrier": {"charge_before": 0, "captures": "hole", "zero_phonon_line_eV": 0.58, "relaxation_energy_eV": 0.17, "mean_phonon_energy_meV": 17, "huang_rhys_factor": 10.0, "classical_barrier_to_nonradiative_capture_eV": 0.23, "emission_peak_if_radiative_eV": 0.4, "emission_width_at_300_K_eV": 0.23}}, "ground_state": {"method": "r²SCAN+rVV10", "program": "our DFT code", "energy_above_hull_meV_per_atom": 17, "magnetic_order": "none"}, "notes_on_the_results": {"notes": ["Aligned by the mean electrostatic potential, HSE06's valence-band top lies 0.48 eV below r²SCAN+rVV10's, and its conduction-band bottom 0.17 eV above r²SCAN+rVV10's, whose gap is 0.15 eV with the supercell's settings. These values leave out spin–orbit coupling, which narrows the ground state's gap by 0.07 eV. Unless it is said below, a deep level stays put while those edges move, so its depth changes by that edge's shift.", "No negative state was found to be stable in the gap (though the crossing (0/−1) lies only 0.13 eV inside the conduction band).", "At a charge of +1, it has 3 Se at 2.58 Å and 1 Te at 2.75 Å, where Ge had 3 Se at 2.41 Å and 1 Te at 2.59 Å. At a charge of 0, with one unpaired electron and 64% of the atoms' spin on three Se, one Sb and one Te, it has 3 Se at 2.67 to 2.69 Å and 1 Te at 2.84 Å, where Ge had 3 Se at 2.41 Å and 1 Te at 2.59 Å.", "These energies put the crystal 17 meV per atom above its competing phases of other formulas, which is within the functional's error, so it is taken as level with them, which narrows the chemical potentials' range or fixes them.", "At a charge of 0 the defect can capture a hole from the valence-band top, which frees 0.58 eV. The atoms then move, by 3.3 amu^½ Å in mass-weighted distance, and give 0.17 eV to phonons, so the emission peaks at 0.40 eV. By the forces that set off that motion, the phonons' mean energy is 17 meV, and so the Huang–Rhys factor is 10.0. That makes the band 0.13 eV wide at half its height in the cold, and 0.23 eV at 300 K. The two states' parabolas cross 0.23 eV up, which is the classical barrier to capture without light. Any error in HSE06's gap passes into these energies. Stiff modes rule the phonons' mean energy, so the Huang–Rhys factor is a lower bound. In our tests in GaN, this method's emission peaks were 0.15 to 0.9 eV too low.", "Not every starting structure settled in the search for a distortion that traps an electron at a charge of +1, so a lower state at a charge of 0 may have been missed."], "on_the_method": {"known_error": "Twenty donors' levels were 0.15 eV from measured ones on average, but the seven deeper than 0.1 eV were 0.4 off and the worst 1.4; formation energies were 0.5 eV off for Schottky and Frenkel pairs, nearly all in halides, and a like calculation of neutral oxygen vacancies was 0.8 eV off."}}, "run_times": {"this_property": ["Our DFT code, r²SCAN single point, 2 runs (8 atoms): 12 s (60 k-points) and 26 s (200 k-points) on 4 vCPUs (AMD EPYC).", "Our DFT code, r²SCAN single point with band energies (8 atoms, 128 k-points, bands at 172 k-points): 19 s on 16 vCPUs (AMD EPYC).", "Our DFT code, r²SCAN single point with band energies (8 atoms, 128 k-points, bands at 15 k-points): 20 s on 4 vCPUs (AMD EPYC).", "Our DFT code, HSE06 single point with band energies, 2 runs (8 atoms, 75 k-points): 2.6 min (bands at 5 k-points) and 2.8 min (bands at 3 k-points) on 16 vCPUs (AMD EPYC).", "Our DFT code, HSE06 single point (8 atoms, 75 k-points): 73 s on 16 vCPUs (AMD EPYC).", "Our DFT code, r²SCAN single point with band energies (8 atoms, 100 k-points, bands at 4 k-points): 16 s on 4 vCPUs (AMD EPYC).", "Our DFT code, r²SCAN DFPT permittivity and Born charges with their ground state (8 atoms, 45 k-points): 3.2 min on 16 vCPUs (AMD EPYC).", "Our DFT code, r²SCAN DFPT Γ-point phonons with their ground state (8 atoms, 45 k-points): 16 min on 16 vCPUs (AMD EPYC).", "pydefect, finite-size charge corrections, 12 runs: 2 to 3 s each on 4 vCPUs (AMD EPYC), summing to 25 s.", "Its runs, timed or not, include those on the perfect crystal, and any on an element, but not those behind its hull of competing phases."]}}